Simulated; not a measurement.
{"material": "AgMg(110) on IrSi(011) (MnP structure)", "family": "metal films on silicides and a germanide", "design": {"metal": "AgMg(110)", "substrate": "IrSi(011)"}, "interface": "AgMg(110) on IrSi(011) (MnP structure)", "metal_structure": "caesium chloride", "model": "A clean film on a clean face, at 0 K. It is strained to a common cell with at least six of its atoms to a layer, and never to a smaller one or a multiple of that, even where the two lattices match, so it usually meets the face at many different sites. The work of adhesion is the work to part them, or twice the metal's surface energy if that is less. The contact angle follows from it by the Young–Dupré equation.", "method": "r²SCAN+rVV10 with PAW at 450 eV, in the DFT code. The learned potential PET-MAD searched for the face's reconstruction and the film's placing, and DFT relaxed the lowest that it found, with the ceramic's lower half held and the film's outer layers rigid. There is no dipole correction. Each material's crystal and surface energy, and an insulator's band edges, were calculated once beforehand, and aren't among this design's timed runs.", "check_against_measurements": {"summary": "No measurement of wetting was found for these crystals, so the values are unchecked. On insulating oxides and halides, the same method's changes were 0.73 J/m² off, against 0.84 for predicting none.", "properties": {}}, "warnings": ["The film is perfectly ordered, and none of its elements is let gather at a face. Its contact angle is only formal."], "work_of_adhesion_J_per_m2": 2.18, "work_to_part_J_per_m2": 2.47, "work_to_part_before_sides_relax_J_per_m2": 2.74, "work_to_part_by_PET_MAD_J_per_m2": 2.13, "given_back_as_sides_relax_J_per_m2": {"film": 0.14, "ceramic": 0.13}, "contact_angle_degrees": 0, "metal_surface_energy_J_per_m2": 1.09, "ceramic_surface_energy_mean_of_both_faces_J_per_m2": 2.0, "first_layer_above_highest_ceramic_atom_angstrom": 1.89, "first_layer_to_nearest_ceramic_atom": {"Ag–Si": {"least_angstrom": 2.49, "mean_angstrom": 2.67, "film_atoms": 8, "film_atoms_near_the_least": 7, "near_means_within_angstrom": 0.35}, "Ag–Ir": {"least_angstrom": 2.98, "mean_angstrom": 3.28, "film_atoms": 8, "film_atoms_near_the_least": 6, "near_means_within_angstrom": 0.35}, "Mg–Si": {"least_angstrom": 2.68, "mean_angstrom": 2.87, "film_atoms": 8, "film_atoms_near_the_least": 6, "near_means_within_angstrom": 0.35}, "Mg–Ir": {"least_angstrom": 2.61, "mean_angstrom": 2.72, "film_atoms": 8, "film_atoms_near_the_least": 8, "near_means_within_angstrom": 0.35}}, "in_the_top_angstrom_of_a_cell_of_the_bare_face": "2 Si and 4 Ir", "area_angstrom2": 117.1, "film_principal_strains": [0.0231, -0.0638], "angle_as_laid_between_film_shortest_in_plane_bond_and_face_shortest_repeat_degrees": 0.0, "k_mesh": [5, 1, 1], "crystals": ["IrSi is indexed in Pnma, with a = 5.536 Å, b = 3.232 Å, c = 6.268 Å, as DFT relaxed it. It started from the Crystallography Open Database's entry 1527672, which PET-MAD relaxed first.", "AgMg is indexed in Pm-3m, with a = 3.288 Å, as DFT relaxed it. It started from the Crystallography Open Database's entry 1509456, which PET-MAD relaxed first."], "structure_relaxed_by_PET_MAD": {"cell_angstrom": [[5.536, 0.0, 0.0], [0.0, 21.156, 0.0], [0.0, 0.0, 27.263]], "elements": ["Si", "Si", "Si", "Si", "Si", "Si", "Ir", "Ir", "Ir", "Ir", "Ir", "Ir", "Ir", "Ir", "Ir", "Ir", "Ir", "Ir", "Si", "Si", "Si", "Si", "Si", "Si", "Si", "Si", "Si", "Si", "Si", "Si", "Ir", "Ir", "Ir", "Ir", "Ir", "Ir", "Ir", "Ir", "Ir", "Ir", "Ir", "Ir", "Si", "Si", "Si", "Si", "Si", "Si", "Si", "Si", "Si", "Si", "Si", "Si", "Ir", "Ir", "Ir", "Ir", "Ir", "Ir", "Ir", "Ir", "Ir", "Ir", "Ir", "Ir", "Si", "Si", "Si", "Si", "Si", "Si", "Mg", "Mg", "Mg", "Mg", "Mg", "Mg", "Mg", "Mg", "Ag", "Ag", "Ag", "Ag", "Ag", "Ag", "Ag", "Ag", "Mg", "Mg", "Mg", "Mg", "Mg", "Mg", "Mg", "Mg", "Ag", "Ag", "Ag", "Ag", "Ag", "Ag", "Ag", "Ag", "Mg", "Mg", "Mg", "Mg", "Mg", "Mg", "Mg", "Mg", "Ag", "Ag", "Ag", "Ag", "Ag", "Ag", "Ag", "Ag", "Mg", "Mg", "Mg", "Mg", "Mg", "Mg", "Mg", "Mg", "Ag", "Ag", "Ag", "Ag", "Ag", "Ag", "Ag", "Ag"], "positions_angstrom": [[4.542, 5.687, 5.501], [4.542, 12.739, 5.501], [4.542, 19.79, 5.501], [3.764, 2.162, 5.5], [3.764, 9.214, 5.5], [3.764, 16.265, 5.5], [0.044, 0.661, 6.12], [0.044, 7.713, 6.12], [0.044, 14.764, 6.12], [2.728, 4.188, 6.122], [2.728, 11.24, 6.122], [2.728, 18.292, 6.122], [5.46, 3.663, 6.328], [5.46, 10.715, 6.328], [5.46, 17.767, 6.328], [2.848, 0.137, 6.325], [2.848, 7.189, 6.325], [2.848, 14.241, 6.325], [1.053, 5.709, 6.996], [1.053, 12.761, 6.996], [1.053, 19.812, 6.996], [1.719, 2.183, 6.997], [1.719, 9.235, 6.997], [1.719, 16.287, 6.997], [4.516, 0.158, 8.15], [4.516, 7.21, 8.15], [4.516, 14.262, 8.15], [3.79, 3.684, 8.152], [3.79, 10.736, 8.152], [3.79, 17.788, 8.152], [0.01, 2.192, 8.902], [0.01, 9.244, 8.902], [0.01, 16.296, 8.902], [2.758, 5.718, 8.902], [2.758, 12.77, 8.902], [2.758, 19.822, 8.902], [5.534, 5.242, 9.12], [5.532, 12.271, 9.161], [5.53, 19.317, 9.178], [2.78, 1.71, 9.156], [2.777, 8.762, 9.131], [2.769, 15.845, 9.118], [1.072, 0.197, 9.92], [1.042, 7.264, 9.903], [1.002, 14.321, 9.887], [1.742, 3.732, 9.924], [1.707, 10.764, 9.963], [1.72, 17.818, 10.002], [3.798, 5.21, 11.022], [3.819, 12.21, 11.032], [3.806, 19.332, 11.069], [4.512, 1.702, 11.031], [4.524, 8.736, 11.037], [4.516, 15.833, 11.036], [0.07, 3.745, 11.721], [0.041, 10.764, 11.906], [0.007, 17.861, 12.024], [2.751, 0.222, 11.883], [2.745, 7.253, 11.79], [2.721, 14.276, 11.594], [5.537, 6.656, 11.95], [5.507, 13.717, 11.996], [5.527, 20.854, 11.959], [2.819, 3.178, 12.009], [2.803, 10.204, 11.985], [2.783, 17.267, 12.093], [0.931, 1.755, 12.691], [0.949, 8.7, 12.677], [0.978, 15.74, 12.652], [1.84, 5.238, 12.688], [1.869, 12.309, 12.716], [1.799, 19.37, 12.694], [5.118, 12.019, 14.311], [7.966, 30.879, 14.662], [7.088, 17.47, 14.642], [9.007, 14.7, 14.057], [4.663, 19.773, 14.216], [5.582, 25.126, 14.392], [8.716, 22.697, 14.281], [3.978, 28.033, 14.235], [6.135, 14.67, 14.925], [8.003, 12.347, 15.147], [7.579, 20.207, 15.03], [4.346, 17.164, 14.714], [5.765, 22.419, 15.047], [6.762, 27.983, 14.771], [8.417, 25.452, 14.873], [5.192, 30.5, 14.874], [7.1, 13.47, 17.301], [3.855, 10.813, 17.127], [8.599, 18.628, 17.104], [5.315, 16.141, 17.141], [6.666, 21.388, 17.316], [7.792, 26.726, 17.168], [4.317, 23.993, 17.057], [5.909, 29.252, 17.176], [4.364, 13.521, 16.928], [6.597, 10.76, 17.072], [5.784, 18.828, 16.872], [8.132, 15.927, 16.749], [3.902, 21.277, 16.914], [4.989, 26.652, 16.783], [7.078, 24.085, 17.029], [8.7, 29.29, 16.848], [5.505, 12.124, 19.439], [7.581, 30.636, 19.439], [6.889, 17.413, 19.439], [8.965, 14.769, 19.439], [4.813, 20.058, 19.439], [6.197, 25.347, 19.439], [8.273, 22.702, 19.439], [4.121, 27.991, 19.439], [6.197, 14.769, 19.439], [8.273, 12.124, 19.439], [7.581, 20.058, 19.439], [4.121, 17.413, 19.439], [5.505, 22.702, 19.439], [6.889, 27.991, 19.439], [8.965, 25.347, 19.439], [4.813, 30.636, 19.439], [7.235, 13.447, 21.763], [3.775, 10.802, 21.763], [8.619, 18.736, 21.763], [5.159, 16.091, 21.763], [6.543, 21.38, 21.763], [7.927, 26.669, 21.763], [4.467, 24.024, 21.763], [5.851, 29.313, 21.763], [4.467, 13.447, 21.763], [6.543, 10.802, 21.763], [5.851, 18.736, 21.763], [7.927, 16.091, 21.763], [3.775, 21.38, 21.763], [5.159, 26.669, 21.763], [7.235, 24.024, 21.763], [8.619, 29.313, 21.763]]}, "structure_relaxed_by_DFT": {"cell_angstrom": [[5.536, 0.0, 0.0], [0.0, 21.156, 0.0], [0.0, 0.0, 27.263]], "elements": ["Si", "Si", "Si", "Si", "Si", "Si", "Ir", "Ir", "Ir", "Ir", "Ir", "Ir", "Ir", "Ir", "Ir", "Ir", "Ir", "Ir", "Si", "Si", "Si", "Si", "Si", "Si", "Si", "Si", "Si", "Si", "Si", "Si", "Ir", "Ir", "Ir", "Ir", "Ir", "Ir", "Ir", "Ir", "Ir", "Ir", "Ir", "Ir", "Si", "Si", "Si", "Si", "Si", "Si", "Si", "Si", "Si", "Si", "Si", "Si", "Ir", "Ir", "Ir", "Ir", "Ir", "Ir", "Ir", "Ir", "Ir", "Ir", "Ir", "Ir", "Si", "Si", "Si", "Si", "Si", "Si", "Mg", "Mg", "Mg", "Mg", "Mg", "Mg", "Mg", "Mg", "Ag", "Ag", "Ag", "Ag", "Ag", "Ag", "Ag", "Ag", "Mg", "Mg", "Mg", "Mg", "Mg", "Mg", "Mg", "Mg", "Ag", "Ag", "Ag", "Ag", "Ag", "Ag", "Ag", "Ag", "Mg", "Mg", "Mg", "Mg", "Mg", "Mg", "Mg", "Mg", "Ag", "Ag", "Ag", "Ag", "Ag", "Ag", "Ag", "Ag", "Mg", "Mg", "Mg", "Mg", "Mg", "Mg", "Mg", "Mg", "Ag", "Ag", "Ag", "Ag", "Ag", "Ag", "Ag", "Ag"], "positions_angstrom": [[4.542, 5.687, 5.501], [4.542, 12.739, 5.501], [4.542, 19.79, 5.501], [3.764, 2.162, 5.5], [3.764, 9.214, 5.5], [3.764, 16.265, 5.5], [0.044, 0.661, 6.12], [0.044, 7.713, 6.12], [0.044, 14.764, 6.12], [2.728, 4.188, 6.122], [2.728, 11.24, 6.122], [2.728, 18.292, 6.122], [5.46, 3.663, 6.328], [5.46, 10.715, 6.328], [5.46, 17.767, 6.328], [2.848, 0.137, 6.325], [2.848, 7.189, 6.325], [2.848, 14.241, 6.325], [1.053, 5.709, 6.996], [1.053, 12.761, 6.996], [1.053, 19.812, 6.996], [1.719, 2.183, 6.997], [1.719, 9.235, 6.997], [1.719, 16.287, 6.997], [4.516, 0.158, 8.15], [4.516, 7.21, 8.15], [4.516, 14.262, 8.15], [3.79, 3.684, 8.152], [3.79, 10.736, 8.152], [3.79, 17.788, 8.152], [0.01, 2.192, 8.902], [0.01, 9.244, 8.902], [0.01, 16.296, 8.902], [2.758, 5.718, 8.902], [2.758, 12.77, 8.902], [2.758, 19.822, 8.902], [5.524, 5.25, 9.123], [5.519, 12.284, 9.18], [5.521, 19.332, 9.194], [2.789, 1.718, 9.181], [2.783, 8.772, 9.14], [2.777, 15.838, 9.108], [1.086, 0.208, 9.887], [1.05, 7.267, 9.87], [1.015, 14.335, 9.841], [1.73, 3.747, 9.879], [1.702, 10.771, 9.924], [1.71, 17.815, 9.956], [3.787, 5.155, 11.014], [3.811, 12.161, 11.042], [3.78, 19.29, 11.056], [4.512, 1.636, 11.036], [4.54, 8.695, 11.033], [4.528, 15.788, 11.023], [0.07, 3.692, 11.663], [0.049, 10.714, 11.897], [-0.004, 17.812, 11.996], [2.754, 0.178, 11.91], [2.743, 7.216, 11.758], [2.715, 14.241, 11.544], [5.524, 6.608, 11.885], [5.504, 13.67, 11.917], [5.524, 20.782, 11.881], [2.816, 3.126, 11.928], [2.817, 10.16, 11.91], [2.777, 17.226, 12.021], [0.947, 1.702, 12.642], [0.985, 8.652, 12.622], [0.994, 15.694, 12.584], [1.808, 5.186, 12.61], [1.844, 12.266, 12.684], [1.777, 19.319, 12.639], [5.055, 12.038, 14.238], [7.969, 30.896, 14.592], [7.026, 17.45, 14.581], [8.974, 14.713, 14.003], [4.667, 19.837, 14.186], [5.547, 25.122, 14.328], [8.693, 22.721, 14.275], [3.977, 28.038, 14.186], [6.094, 14.651, 14.848], [7.949, 12.368, 15.104], [7.577, 20.207, 14.949], [4.293, 17.212, 14.634], [5.768, 22.435, 15.0], [6.752, 27.987, 14.666], [8.393, 25.442, 14.798], [5.198, 30.524, 14.79], [7.074, 13.494, 17.256], [3.86, 10.808, 17.053], [8.589, 18.608, 17.036], [5.318, 16.16, 17.069], [6.693, 21.394, 17.254], [7.808, 26.735, 17.087], [4.288, 24.003, 16.993], [5.935, 29.261, 17.09], [4.342, 13.526, 16.84], [6.598, 10.774, 17.039], [5.776, 18.85, 16.811], [8.141, 15.894, 16.626], [3.923, 21.26, 16.838], [5.006, 26.661, 16.692], [7.05, 24.103, 16.973], [8.731, 29.282, 16.762], [5.51, 12.132, 19.37], [7.586, 30.643, 19.37], [6.894, 17.42, 19.37], [8.97, 14.776, 19.37], [4.818, 20.065, 19.37], [6.202, 25.354, 19.37], [8.278, 22.709, 19.37], [4.126, 27.998, 19.37], [6.202, 14.776, 19.37], [8.278, 12.132, 19.37], [7.586, 20.065, 19.37], [4.126, 17.42, 19.37], [5.51, 22.71, 19.37], [6.894, 27.998, 19.37], [8.97, 25.354, 19.37], [4.818, 30.643, 19.37], [7.24, 13.454, 21.695], [3.78, 10.809, 21.695], [8.624, 18.743, 21.695], [5.164, 16.098, 21.695], [6.548, 21.387, 21.695], [7.932, 26.676, 21.695], [4.472, 24.032, 21.695], [5.856, 29.321, 21.695], [4.472, 13.454, 21.695], [6.548, 10.809, 21.695], [5.856, 18.743, 21.695], [7.932, 16.098, 21.695], [3.78, 21.387, 21.695], [5.164, 26.676, 21.695], [7.24, 24.032, 21.695], [8.624, 29.321, 21.695]]}, "work_of_adhesion_is_capped": "The calculated work to part is larger than the metal's own work of cohesion, so the work of adhesion is the latter. The work to part is the interface's, and a margin of under about 0.1 J/m² doesn't settle which would break first.", "run_times": ["search of a film's placings with PET-MAD (136 atoms): 158 s on 16 vCPUs (AMD EPYC).", "r²SCAN+rVV10 relaxation of a slab, 5 runs (64 to 136 atoms): 87 to 299 s each on 16 vCPUs (AMD EPYC, Intel Xeon)."]}